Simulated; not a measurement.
{"formula": "Sr4OBr6", "space_group": "P6_3mc", "property": "Raman spectrum", "method": {"name": "harmonic modes at Γ, from force constants by displacements in r²SCAN+rVV10, and Born charges and Raman tensors by perturbation theory in r²SCAN, with Placzek's formula for a powder's areas at 532 nm and 300 K, off resonance", "program": "The DFT code, with our own scripts for the modes, their symmetries and their areas", "known_error": "In our tests on 40 insulators, half of 110 measured Raman lines were met within 1.4%, and nine in ten within 7%; the line of largest area was the one that is measured strongest in 8 of 10 crystals (whose spectra we took from memory), and no efficiency was set against a measured one."}, "notes": ["Strongest means of largest area. Widths aren't calculated, and a narrow line may stand taller.", "Only a few kinds of bond are examined in naming a mode's motion, so it may also stretch others.", "Stability away from Γ wasn't calculated.", "The remaining notes are on the crystal's structure and ground state.", "The gap of a halide in r²SCAN+rVV10 is typically 25 to 35% too narrow, by our tests."], "caution": "Some of these results are doubtful; see the notes after them.", "values": {"lines_allowed_by_symmetry": 28, "strongest_line_cm-1": 98, "strongest_line_percent_of_area": 18, "strongest_line_efficiency_1e-9_per_cm_per_sr": 14, "total_efficiency_1e-9_per_cm_per_sr": 79, "lines": [{"frequency_cm-1": 50, "symmetry": "E2", "area_percent_of_strongest": null, "kinetic_energy_and_motion": "Sr 54%, Br 46%"}, {"frequency_cm-1": 61, "symmetry": "E2", "area_percent_of_strongest": 5, "kinetic_energy_and_motion": "Br 92%"}, {"frequency_cm-1": 63, "symmetry": "E1", "area_percent_of_strongest": 58, "kinetic_energy_and_motion": "Br 86%"}, {"frequency_cm-1": 64, "symmetry": "E1", "area_percent_of_strongest": 16, "kinetic_energy_and_motion": "Br 56%, Sr 43%"}, {"frequency_cm-1": 71, "symmetry": "E2", "area_percent_of_strongest": 8, "kinetic_energy_and_motion": "Sr 65%, Br 34%"}, {"frequency_cm-1": 74, "symmetry": "E2", "area_percent_of_strongest": 1, "kinetic_energy_and_motion": "Br 76%, Sr 24%"}, {"frequency_cm-1": 82, "symmetry": "A1", "area_percent_of_strongest": 44, "kinetic_energy_and_motion": "Br 91%"}, {"frequency_cm-1": 89, "symmetry": "E1", "area_percent_of_strongest": "<1", "kinetic_energy_and_motion": "Sr 66%, Br 34%"}, {"frequency_cm-1": 90, "symmetry": "E2", "area_percent_of_strongest": 23, "kinetic_energy_and_motion": "Br 92%"}, {"frequency_cm-1": 94, "symmetry": "E2", "area_percent_of_strongest": "<1", "kinetic_energy_and_motion": "Br 58%, Sr 40%"}, {"frequency_cm-1": 98, "symmetry": "A1", "area_percent_of_strongest": 100, "kinetic_energy_and_motion": "Br 97%"}, {"frequency_cm-1": 102, "symmetry": "E1", "area_percent_of_strongest": 12, "kinetic_energy_and_motion": "Br 86%"}, {"frequency_cm-1": 105, "symmetry": "E1", "area_percent_of_strongest": 7, "kinetic_energy_and_motion": "Br 64%, Sr 35%"}, {"frequency_cm-1": 110, "symmetry": "A1", "area_percent_of_strongest": 11, "kinetic_energy_and_motion": "Br 88%"}, {"frequency_cm-1": 113, "symmetry": "E2", "area_percent_of_strongest": "<1", "kinetic_energy_and_motion": "Br 65%, Sr 35%"}, {"frequency_cm-1": 118, "symmetry": "E1", "area_percent_of_strongest": 7, "kinetic_energy_and_motion": "Br 93%"}, {"frequency_cm-1": 120, "symmetry": "A1", "area_percent_of_strongest": 8, "kinetic_energy_and_motion": "Br 51%, Sr 47%"}, {"frequency_cm-1": 125, "symmetry": "E1", "area_percent_of_strongest": 4, "kinetic_energy_and_motion": "Sr 79%, Br 19%"}, {"frequency_cm-1": 126, "symmetry": "E1", "area_percent_of_strongest": 4, "kinetic_energy_and_motion": "Sr 70%, Br 28%"}, {"frequency_cm-1": 131, "symmetry": "E2", "area_percent_of_strongest": 15, "kinetic_energy_and_motion": "Br 55%, Sr 45%"}, {"frequency_cm-1": 135, "symmetry": "E2", "area_percent_of_strongest": 8, "kinetic_energy_and_motion": "Br 57%, Sr 43%"}, {"frequency_cm-1": 145, "symmetry": "A1", "area_percent_of_strongest": 6, "kinetic_energy_and_motion": "Sr 83%"}, {"frequency_cm-1": 146, "symmetry": "E1", "area_percent_of_strongest": 14, "kinetic_energy_and_motion": "Br 76%, Sr 24%"}, {"frequency_cm-1": 157, "symmetry": "E2", "area_percent_of_strongest": 20, "kinetic_energy_and_motion": "Sr 75%, Br 25%"}, {"frequency_cm-1": 190, "symmetry": "A1", "area_percent_of_strongest": 22, "kinetic_energy_and_motion": "Sr 99%"}, {"frequency_cm-1": 362, "symmetry": "A1", "area_percent_of_strongest": 49, "kinetic_energy_and_motion": "O 94%; stretches Sr–O"}, {"frequency_cm-1": 363, "symmetry": "E1", "area_percent_of_strongest": 28, "kinetic_energy_and_motion": "O 94%; stretches Sr–O"}, {"frequency_cm-1": 368, "symmetry": "E2", "area_percent_of_strongest": 88, "kinetic_energy_and_motion": "O 95%; stretches Sr–O"}], "optical_modes_by_where_symmetry_allows_them": {"Raman": "11E2", "Raman and infrared": "7A1 + 10E1", "neither Raman nor infrared": "3A2 + 8B1 + 3B2"}, "mean_electronic_permittivity": 3.31}, "structure": {"cell": {"a": 9.835, "c": 7.522}, "sites": [["Sr", "2b", "1/3", "2/3", 0], ["Sr", "6c", 0.2002, 0.7998, 0.4135], ["O", "2b", "1/3", "2/3", 0.3138], ["Br", "6c", 0.1372, 0.8628, 0.027], ["Br", "6c", 0.4665, 0.5335, 0.7096]], "relaxed_in": "r²SCAN+rVV10", "starting_structure": "a calculated one from the Materials Project"}, "ground_state": {"method": "r²SCAN+rVV10", "program": "dft", "energy_above_hull_meV_per_atom": 0, "magnetic_order": "none"}, "notes_on_the_results": {"notes": ["Its lines under 50 cm⁻¹ aren't counted among the strongest, in the shares or in the efficiencies. They lie close to the laser's own line, and their areas go nearly as the inverse square of an unsure frequency. As calculated, and in percent of the strongest line above 50 cm⁻¹, the area is 17 at 50 cm⁻¹.", "The line at 368 cm⁻¹ is 88% as strong as the strongest, so a small error could make them change places.", "In the vibration at 98 cm⁻¹, with the largest move of an atom taken as 0.1 Å, the first-order changes of length include −0.08 to +0.09 Å for Sr–Br (3.10 to 3.37 Å long, and changing most at 3.18).", "For the three strongest lines above 50 cm⁻¹, the sites with at least 15% of the kinetic energy are: Br2 (55%) and Br1 (42%) in the A1 line at 98 cm⁻¹; O (95%) in the E2 line at 368 cm⁻¹; Br1 (82%) in the E1 line at 63 cm⁻¹. An element's sites are numbered in the structure's order.", "Polar modes are given at their transverse frequencies, with only the Raman area that is scattered within about 15 cm⁻¹ of those. Their longitudinal and oblique waves scatter at other frequencies, up to 396 cm⁻¹, and are left out of the lines, the total and the shares."]}, "run_times": {"this_property": ["r²SCAN+rVV10 finite-difference Γ-point phonons with their ground state (22 atoms, 3×3×3 k-mesh): 1.8 min on 16 vCPUs (AMD EPYC).", "r²SCAN DFPT permittivity and Born charges with their ground state (22 atoms, 3×3×3 k-mesh, further k-points of its own for the field's response): 27 s on 16 vCPUs (AMD EPYC).", "r²SCAN DFPT Raman tensors and χ⁽²⁾ with their ground state (22 atoms, 2×2×2 k-mesh, 36-point k-mesh for the density and further k-points of its own for the field's response): 73 s on 16 vCPUs (AMD EPYC).", "Together these used 56 vCPU-minutes."]}}